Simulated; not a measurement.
{"formula": "KAg5S3", "space_group": "P-62c", "property": "point defect", "of": {"defect": "interstitial Ag"}, "method": {"name": "r²SCAN supercell at one k-point, searched from several starting structures in PBEsol, corrected for its size, and set against HSE06's band edges", "program": "VASP 6.6.1, with our DFT code for the band edges and the permittivity, and pydefect 0.10.1 for the correction"}, "notes": ["Charges from +3 to −1 were calculated, in a supercell of 108 atoms whose images lie 13.4 Å apart. There, at one mean-value k-point, away from Γ, VASP relaxed nine defect structures with PBEsol, and then, with r²SCAN, the best at each charge that the defect held. A relaxation stops, often at its first step in the second functional, once it is predicted to gain under 4 meV more in the first or 8 meV in the second, and that gain is counted. One that runs out of steps may have up to 50 meV left. The size correction (after Kumagai and Oba) uses a static permittivity of 8.8 to 10.4 by axis.", "Only its likeliest places were calculated, so a lower one may have been missed. Only the nearest neighbours are listed, so longer bonds may be left out.", "The remaining notes are on the crystal's structure and ground state.", "r²SCAN puts Cu's and Ag's filled d levels too high, so such a compound's gap is typically 0.6 to 1.1 eV too narrow, and can close."], "caution": "Some of these results are doubtful; see the notes after them.", "values": {"stable_charges": null, "transition_levels": null, "formation_energy_with_fermi_level_at_valence_band_top_eV": null, "formation_energy_with_fermi_level_in_mid_gap_eV": null}, "structure": {"cell": {"a": 13.358, "c": 7.929}, "sites": [["K", "2a", 0, 0, 0], ["K", "4f", "1/3", "2/3", 0.0006], ["Ag", "6g", 0.475, 0, 0], ["Ag", "6h", 0.3085, 0.0036, 0.25], ["Ag", "6h", 0.3574, 0.3579, 0.25], ["Ag", "12i", 0.1541, 0.8208, 0.0004], ["S", "6h", 0.0895, 0.8728, 0.25], ["S", "6h", 0.1167, 0.5397, 0.25], ["S", "6h", 0.449, 0.2239, 0.25]], "relaxed_in": "r²SCAN", "starting_structure": "a measured one from the Crystallography Open Database"}, "ground_state": {"method": "r²SCAN", "program": "our DFT code", "energy_above_hull_meV_per_atom": 0, "magnetic_order": "none"}, "notes_on_the_results": {"notes": ["The band edges are HSE06's, by our DFT code, 1.2 eV apart. Aligned by the mean electrostatic potential, HSE06's valence-band top lies 0.45 eV below r²SCAN's, and its conduction-band bottom 0.03 eV below r²SCAN's, whose gap is 0.79 eV with the supercell's settings. Unless it is said below, a deep level stays put while those edges move, so its depth changes by that edge's shift.", "The defect's levels aren't settled, since at a charge of −1 the whole cell rearranged. Started from the same rearrangement, the perfect supercell gains nothing that matters in PBEsol, so the rearrangement is the defect's own, and reaches too far for this cell.", "The study goes on without counting those runs of the defect, so none of the numbers below is settled. That leaves no calculated state at a charge of −1, though one there may be stable. It may lie far lower, so any formation energy below may be far too high, and any charge beyond those that were calculated is a guess. As the Fermi level rises through the gap, the defect's charge goes from +1 to 0. (+1/0) is shallow: no deeper state of its electron was found, and a hydrogen-like model with a calculated band mass of 0.18 free-electron masses binds it by roughly 0.026 eV.", "At a charge of +1, it has 3 S at 2.48 to 2.83 Å and 4 Ag at 2.79 to 2.95 Å.", "Formation energy, not settled: 0.41 eV with the Fermi level in mid-gap (−0.19 eV at the valence-band top and 0.99 eV at the conduction-band bottom), under the conditions of growth that favour the defect most, with a chemical potential, counted from the element at 0 K, of 0.00 eV for Ag, in equilibrium with elemental Ag. Under the conditions that favour it least, it costs 0.23 eV more. Where the energy is below zero, the defect would form until it had moved the Fermi level.", "At a charge of −1 at least one starting structure didn't settle, or rearranged the whole cell, and is left out. Where Ag has a partly filled d or f shell, its levels are less sure, since r²SCAN misplaces such a shell."], "on_the_method": {"known_error": "This sort of defect wasn't checked systematically, but donors' levels deeper than 0.1 eV were 0.4 eV from measured ones on average, and anion vacancies' 0.6 eV; formation energies were 0.5 eV off for Schottky and Frenkel pairs, nearly all in halides, and a like calculation of neutral oxygen vacancies was 0.8 eV off."}}, "run_times": {"this_property": ["Our DFT code, r²SCAN single point (54 atoms, 12 k-points): 67 s on 4 vCPUs (Intel Xeon).", "Our DFT code, HSE06 single point, 2 runs (54 atoms, 12 k-points): 7.3 to 8.2 min each on 32 vCPUs (Intel Xeon).", "Our DFT code, r²SCAN single point with band energies (54 atoms, 36 k-points, bands at 4 k-points): 53 s on 16 vCPUs (Intel Xeon).", "Our DFT code, r²SCAN DFPT Γ-point phonons, permittivity and Born charges with their ground state (54 atoms, 36 k-points, 96-point k-mesh for the density and further k-points of its own for the field's response): 31 min on 16 vCPUs (Intel Xeon).", "pydefect, finite-size charge corrections, 9 runs: 2 to 4 s each on 4 vCPUs (AMD EPYC), summing to 22 s.", "Its runs, timed or not, include those on the perfect crystal, and any on an element, but not those behind its hull of competing phases."]}}